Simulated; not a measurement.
{"formula": "HfTi2NiPd3As4", "space_group": "Pm", "property": "electric field gradients and quadrupole couplings", "method": {"name": "r²SCAN", "program": "our DFT code", "known_error": "In our tests on 74 crystals, 83 quadrupole couplings of various elements lay typically 10% from the measured ones, and within 25% four times in five, though small ones can be far off."}, "notes": ["The gradients are for atoms at rest. Vzz is the tensor's principal value of largest size. A coupling is the size of eQVzz/h, for the isotope's tabulated quadrupole moment Q (Stone, IAEA, INDC(NDS)-0833, 2021). A site's number counts its element's sites in the structure's order.", "Spin–orbit coupling is left out, which can move the gradients at and beside Hf. In our tests it moved some heavy elements' by next to nothing, and Bi's in Bi₂Se₃ by over half.", "The gradient at Ni is less sure than the known error says. In our repeats of gradients over 0.3 × 10²¹ V/m² that passed our other checks, our DFT code's and VASP's sizes differed by over a quarter at 17 of 48 sites of Ni and 12 of 44 of Ir, against 4% of all others."], "caution": "Some of these results are doubtful; see the notes after them.", "structure": {"cell": {"a": 6.361, "b": 3.822, "c": 7.507, "beta": 90.16}, "sites": [["Hf", "1a", 0, 0, 0], ["Ti", "1b", 0.0845, 0.5, 0.3809], ["Ti", "1b", 0.5792, 0.5, 0.5011], ["Ni", "1a", 0.9131, 0, 0.6325], ["Pd", "1a", 0.399, 0, 0.2499], ["Pd", "1b", 0.1741, 0.5, 0.7475], ["Pd", "1b", 0.6958, 0.5, 0.1177], ["As", "1a", 0.3059, 0, 0.5689], ["As", "1a", 0.8041, 0, 0.3346], ["As", "1b", 0.29, 0.5, 0.0659], ["As", "1b", 0.7694, 0.5, 0.7909]], "relaxed_in": "r²SCAN", "starting_structure": "a calculated one from the Open Quantum Materials Database"}, "values": {"sites": {"Hf": {"Vzz_1e21_V_per_m2": 9.56, "asymmetry": 0.38, "isotope": "177Hf", "quadrupole_coupling_size_MHz": 779, "highest_NQR_line_MHz": 164}, "Ti1": {"Vzz_1e21_V_per_m2": -1.45, "asymmetry": 0.07, "isotope": "49Ti", "quadrupole_coupling_size_MHz": 8.65, "highest_NQR_line_MHz": 1.85}, "Ti2": {"Vzz_1e21_V_per_m2": -2.07, "asymmetry": 0.12, "isotope": "49Ti", "quadrupole_coupling_size_MHz": 12.4, "highest_NQR_line_MHz": 2.64}, "Ni": {"Vzz_1e21_V_per_m2": 3.18, "asymmetry": 0.09, "isotope": "61Ni", "quadrupole_coupling_size_MHz": 12.5, "highest_NQR_line_MHz": 6.24}, "Pd1": {"Vzz_1e21_V_per_m2": null}, "Pd2": {"Vzz_1e21_V_per_m2": null}, "Pd3": {"Vzz_1e21_V_per_m2": null}, "As1": {"Vzz_1e21_V_per_m2": 8.93, "asymmetry": 0.07, "Vzz_axis": "towards a neighbouring Pd", "isotope": "75As", "quadrupole_coupling_size_MHz": 67.1, "highest_NQR_line_MHz": 33.6}, "As2": {"Vzz_1e21_V_per_m2": 5.3, "asymmetry": 0.66, "Vzz_axis": "at 25° to its shortest bond (to Ni)", "isotope": "75As", "quadrupole_coupling_size_MHz": 39.9, "highest_NQR_line_MHz": 21.3}, "As3": {"Vzz_1e21_V_per_m2": -3.91, "asymmetry": 0.16, "Vzz_axis": "along b", "isotope": "75As", "quadrupole_coupling_size_MHz": 29.4, "highest_NQR_line_MHz": 14.7}, "As4": {"Vzz_1e21_V_per_m2": 12.0, "asymmetry": 0.88, "Vzz_axis": "at 55° to its shortest bond (to Ni)", "isotope": "75As", "quadrupole_coupling_size_MHz": 90.2, "highest_NQR_line_MHz": 50.6}}}, "ground_state": {"method": "r²SCAN", "program": "our DFT code", "energy_above_hull_meV_per_atom": 18, "magnetic_order": "none"}, "notes_on_the_results": {"notes": ["In 10²¹ V/m², Vzz comes out as +1.98 (asymmetry 0.79) at Pd1, −2.82 (asymmetry 0.50) at Pd2 and −4.07 (asymmetry 0.67) at Pd3. That isn't given as a value, since it's what is left of large parts that cancel, on which our codes have disagreed.", "By Löwdin's projections, As1's p orbital along the axis of Vzz holds 1.22 electrons, and the two across it 1.32 each on average; As2's p orbital along the axis of Vzz holds 1.30 electrons, and the two across it 1.33 each on average; As4's p orbital along the axis of Vzz holds 1.18 electrons, and the two across it 1.30 each on average. These counts move charge from anions to cations, so they compare only between sites with like neighbours, and to about 0.03 electron. In our tests an imbalance of under 0.2 electron followed the gradient poorly.", "At Hf, Ti1, Ti2 and Ni, a coarser mesh of k-points may change the gradient by up to a quarter, or by 0.04 × 10²¹ V/m² where it is small.", "Where the asymmetry is near 1, Vzz's sign and axis say little."]}, "run_times": {"this_property": ["Our DFT code, r²SCAN single point with electric field gradients, 2 runs (11 atoms): 30 s (480 k-points) and 52 s (1,008 k-points) on 16 vCPUs (AMD EPYC).", "Our DFT code, r²SCAN single point (11 atoms, 480 k-points): 36 s on 16 vCPUs (AMD EPYC).", "Together these used 31 vCPU-minutes."]}}